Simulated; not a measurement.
{"formula": "CoSn(PO4)2", "space_group": "P2_1/m", "property": "Mössbauer parameters", "of": {"nucleus": "119Sn"}, "method": {"name": "r²SCAN", "program": "dft", "known_error": "In our tests its isomer shifts missed 27 measured ones by 0.12 mm/s on average, and its splittings were typically a quarter off, and too large for tin(II)."}, "notes": ["The parameters are for atoms at rest. Velocities are for the γ ray of 23.87 keV. They are calculated without the U, on the structure and in the magnetic order that r²SCAN+U gave. The splitting has the sign of eQVzz, for the excited level's tabulated quadrupole moment Q of −132 mb (Stone, IAEA, INDC(NDS)-0833, 2021).", "The hyperfine field rests on the calculated magnetic order, leaves out its orbital and dipolar parts, and isn't given as a value. At Sb in Pd₂MnSb it was 15% too large (Phys. Rev. C 13, OSTI 7362589).", "The isomer shift is against CaSnO₃ or SnO₂, from the density at the nucleus by a straight line that is fitted to the measured shifts of 27 sites. How well it ranks similar crystals hasn't been tested.", "Spin–orbit coupling is left out, which can move the gradients at and beside Sn. In our tests it moved some heavy elements' by next to nothing, and Bi's in Bi₂Se₃ by over half.", "The gradients are those of the magnetic state, whose order, uneven filling of the orbitals or slight distortion can give a site a gradient or an asymmetry that the structure's symmetry forbids.", "The remaining notes are on the crystal's structure and ground state.", "In our tests on oxides, the gap in r²SCAN with a U missed measured ones by 0.5 eV on average, and was about as often too wide as too narrow.", "r²SCAN+U can choose the wrong magnetic order, or give one to a crystal that really has none."], "caution": "The crystal's structure or ground state is in some doubt; see the notes after the results.", "values": {"sites": {"Sn": {"isomer_shift_mm_per_s": -0.06, "quadrupole_splitting_mm_per_s": -0.75, "Vzz_1e21_V_per_m2": 8.23, "asymmetry": 0.8, "Vzz_axis": "at 89° to its shortest bond (to O)", "contact_hyperfine_field_T": null}}}, "structure": {"cell": {"a": 4.89, "b": 5.892, "c": 9.903, "beta": 90.52}, "sites": [["Co", "2e", 0.0776, 0.25, 0.2202], ["Sn", "2e", 0.4354, 0.25, 0.7217], ["P", "2e", 0.6127, 0.25, 0.4095], ["P", "2e", 0.872, 0.25, 0.9094], ["O", "2e", 0.1776, 0.25, 0.8771], ["O", "2e", 0.3097, 0.25, 0.3879], ["O", "2e", 0.6851, 0.25, 0.561], ["O", "2e", 0.8334, 0.25, 0.0587], ["O", "4f", 0.28, 0.5494, 0.1655], ["O", "4f", 0.241, 0.5436, 0.6595]], "relaxed_in": "r²SCAN+U (U = 2.3 eV on Co)", "starting_structure": "a calculated one from the Materials Project"}, "ground_state": {"method": "r²SCAN+U", "program": "dft", "energy_above_hull_meV_per_atom": 34, "magnetic_order": "antiferromagnetic"}, "notes_on_the_results": {"notes": ["At Sn the calculation gives a contact hyperfine field of zero.", "By Löwdin's projections, Sn's valence shell holds 0.78 s and 1.36 p electrons, of which the p orbital along the axis of Vzz holds 0.43 electrons, and the two across it 0.47 each on average. These counts move charge from anions to cations, so they compare only between sites with like neighbours, and to about 0.03 electron. In our tests an imbalance of under 0.2 electron followed the gradient poorly. In a few test crystals an s electron was worth about +3.6 mm/s of shift, and a p electron −0.4.", "The remaining notes are on the crystal's structure and ground state.", "The electrons with a U may settle in several states, and this is the lowest that a search found in this cell."]}, "run_times": {"this_property": ["r²SCAN single point, 3 runs (48 atoms, spin-polarised): from 49 s (20 k-points) to 2.3 min (64 k-points) on 16 vCPUs (AMD EPYC), summing to 5.2 min.", "r²SCAN single point with electric field gradients (48 atoms, 64 k-points, spin-polarised): 1.7 min on 16 vCPUs (AMD EPYC).", "Together these used 1.9 vCPU-hours."]}}